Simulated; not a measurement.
{"property": "how strain changes a hop's barrier", "host": "zinc-blende GaAs", "formula": "GaAs", "defect": "Sc on a site of Ga paired with a vacancy of Ga", "symbol": "Sc_Ga–v_Ga", "method": "Plane-wave PAW DFT, in a supercell of 256 sites with one k-point away from Γ, Gaussian smearing of 0.01 eV and no symmetry, at 0 K and without vibrations, dispersion or spin–orbit coupling. The starts are the lowest form and the highest saddle of the lowest path for long-range travel that a search with elastic bands had found in r²SCAN, without strain and with an older build. That path keeps the vacancy within 5.6 Å of the guest. r²SCAN relaxed the atoms to 0.005 eV/Å without strain, and to 0.01 at each strain of the series. The saddle, to twice those forces, came from a minimum-mode search that tested its curvature and order once but not its ends, and was mostly followed by relaxations across that mode and our own Newton steps along it. HSE06 and PBEsol each moved the atoms again, without strain. Each method has its own lattice and elastic constants, and its cutoff's middle is 450 eV in r²SCAN, 390 eV in HSE06 and 390 eV in PBEsol. Each relaxed cell was searched for lower electronic states. A strained one starts from the unstrained structure and magnetic order, so another form may come lower under strain. Dipoles come from the stress less the perfect supercell's, averaged over the defect's own symmetry. Charged formation energies have Kumagai and Oba's correction, with r²SCAN's static permittivity and its slope in the strain. Their dipoles take the band edge's own slope, in place of the program's estimated offset. A barrier is a plain difference of energies.", "known_error": "This kind missed its check against measurements. The main methods missed five measured migration volumes, all small, by 93% of their mean size on average. Only one was in a host with a gap, germanium, where r²SCAN has the right sign but over twice the size. No saddle's anisotropy was checked. A migration volume can depend on the supercell's size, mostly in oxides and Ge. In r²SCAN a larger supercell changed 13 of 77 migration volumes by over 10% and 0.5 Å³, with a median of 19% among those. Ten of them were among the 32 in oxides, and two among the five in Ge.", "definitions": "Strain and stress are positive in tension. The conventional cell's a lies along x and its b in the plane of x and y, and tensors are listed as xx, yy, zz, yz, xz and xy. The elastic dipole is minus the formation energy's slope in the strain, with the atoms' chemical potentials fixed. The relaxation volume is that energy's slope in the pressure, where 1 Å³ is 6.24 meV/GPa. It's the crystal's change of volume at a fixed number of sites. An atom's listed neighbours are only its nearest, and may leave out bonds that are over about a tenth longer. So these volumes and the series leave out the new site that a vacancy's atom may take elsewhere, which its formation volume and enthalpy would include. A charged defect's values depend on where its electrons go, and have the Fermi level tied to the valence band's top unless they name the conduction band. Where a strain splits either edge, dipoles and slopes take its mean. The barrier is the saddle's energy over the lowest form's, which needn't lie beside it, and leaves out the defect's formation. The migration dipole is the saddle's less the mean over the lowest form's orientations, and a positive migration volume means that pressure raises the barrier. Under biaxial strain the crystal is a film on the named plane with a free face, and under uniaxial stress a bar along the named direction with free sides, both by linear elasticity. Slopes are for the printed orientation under each equivalent plane or direction. The series takes at each sign the one that lowers the energy most, as if the defect could turn, and does so for the form and the saddle separately, so it gives the easiest copy of this hop, which needn't be enough for long-range travel. The barrier's slopes hold only while a strain splits the lowest form's orientations by less than kT.", "notes": ["Another saddle on the path lay within 0.15 eV of this one, and could become the highest under strain.", "Another form lay within 0.15 eV of the lowest, and could fall below it under strain.", "This charge needn't be the stable one at a given Fermi level.", "In r²SCAN the correction for the charge's images gives +3 Å³ of the relaxation volume of the lowest form, which is less sure for that.", "In r²SCAN the correction for the charge's images gives +3 Å³ of the relaxation volume of the saddle, which is less sure for that."], "host_crystal": {"space_group": "F-43m", "a_b_c_Å": {"r²SCAN": [5.668, 5.668, 5.668], "HSE06": [5.684, 5.684, 5.684], "PBEsol": [5.659, 5.659, 5.659]}, "volume_per_atom_Å3": {"r²SCAN": 22.76, "HSE06": 22.95, "PBEsol": 22.66}, "bulk_modulus_GPa": {"r²SCAN": 72, "HSE06": 72, "PBEsol": 69}, "elastic_constants_in_r²SCAN_GPa": {"C11": 117, "C12": 50, "C44": 60}, "band_gap_eV": {"r²SCAN": 0.96, "HSE06": 1.28, "PBEsol": 0.43}, "gap_under_pressure_meV_per_GPa": {"r²SCAN": 110.7, "HSE06": 117.0, "PBEsol": 107.0}}, "lowest_form": {"charge": -3, "net_spin_μB": 0, "structure_in_r²SCAN": {"point_group_within_0.04_Å": "m", "in_words": "One Sc has 4 As at 2.56 to 2.63 Å, and lies 0.20 Å from a site of Ga, which in the perfect crystal has 4 neighbours at a mean 2.45 Å. A site of Ga, which in the perfect crystal has 4 neighbours at a mean 2.45 Å, is empty, with 4 As at 2.16 to 2.20 Å from its middle. The host's other largest moves are As by 0.36 Å.", "nearest_atoms_Å": ["Sc 1.35 -1.35 0.04", "As -0.19 0.19 1.36", "As -2.62 2.62 1.21", "As -2.61 0.08 -1.31", "As -0.08 2.61 -1.31", "As 2.93 0.03 -1.53", "As -0.03 -2.93 -1.53", "As 2.93 -2.93 1.44"]}, "Bader_charges_and_volumes_in_r²SCAN": "Sc +1.66 e and 12.9 Å³; the perfect host's As -0.77 e and 28.9 Å³; the perfect host's Ga +0.77 e and 16.6 Å³", "elastic_dipole_eV": {"r²SCAN": [-1.5, -1.5, -0.3, -0.2, 0.2, 0.9], "HSE06": [-1.7, -1.7, -0.6, -0.2, 0.2, 0.8], "PBEsol": [-4.3, -4.3, -3.6, -0.4, 0.4, 0.5]}, "relaxation_volume_Å3": {"r²SCAN": -2.4, "HSE06": -3.0, "PBEsol": -9.5}, "relaxation_volume_with_the_Fermi_level_at_the_conduction_band_Å3": {"r²SCAN": -55.6, "HSE06": -59.2, "PBEsol": -60.9}}, "saddle": {"charge": -3, "net_spin_μB": 0, "structure_in_r²SCAN": {"point_group_within_0.04_Å": "1", "in_words": "One Sc has 4 As at 2.56 to 2.63 Å and 1 Ga at 3.16 Å, and lies 0.17 Å from a site of Ga, which in the perfect crystal has 4 neighbours at a mean 2.45 Å. One Ga lies between the sites, with 1 As at 2.35 Å, 2 As at 2.65 to 2.76 Å and 1 Sc at 3.16 Å. A site of Ga, which in the perfect crystal has 4 neighbours at a mean 2.45 Å, is empty, with 2 As at 2.19 to 2.22 Å and 2 As at 2.39 to 2.43 Å from its middle. A site of Ga, which in the perfect crystal has 4 neighbours at a mean 2.45 Å, is empty, with 3 As at 2.14 to 2.35 Å and 1 As at 3.12 Å from its middle. The host's other largest moves are As by 0.68 Å, Ga by 0.32 Å and As by 0.32 Å.", "nearest_atoms_Å": ["Ga -0.29 0.27 -0.51", "Sc 2.05 -0.99 1.20", "As -2.15 3.01 2.28", "As -2.12 -2.33 -3.04", "As 0.32 0.49 2.40", "As -2.60 -0.07 -0.76", "As 0.51 2.99 -0.38", "As 0.50 -2.37 -0.32", "As 0.57 0.44 -3.01", "As 3.50 -2.60 2.62", "As 3.42 0.50 -0.48", "Ga 2.10 2.00 -1.93"]}, "Bader_charges_and_volumes_in_r²SCAN": "Sc +1.62 e and 12.5 Å³; Ga +0.70 e and 17.2 Å³", "elastic_dipole_eV": {"r²SCAN": [2.3, -3.5, -2.6, -3.2, -0.8, 0.9], "HSE06": [2.0, -4.0, -3.0, -3.2, -0.8, 0.6], "PBEsol": [-1.6, -6.5, -5.6, -3.4, -0.9, 0.4]}, "relaxation_volume_Å3": {"r²SCAN": -2.9, "HSE06": -3.7, "PBEsol": -10.6}, "relaxation_volume_with_the_Fermi_level_at_the_conduction_band_Å3": {"r²SCAN": -56.1, "HSE06": -60.0, "PBEsol": -62.0}}, "hop": {"largest_moves_between_its_ends": "Ga by (0.0, 2.8, 2.8) Å", "barrier_eV": {"r²SCAN": 2.03, "HSE06": 2.06, "PBEsol": 1.74}, "migration_dipole_eV": {"r²SCAN": [3.4, -2.4, -1.5, -3.2, -0.8, 0.9], "HSE06": [3.3, -2.7, -1.6, -3.2, -0.8, 0.6], "PBEsol": [2.5, -2.4, -1.5, -3.4, -0.9, 0.4]}, "migration_volume_Å3": {"r²SCAN": -0.4, "HSE06": -0.7, "PBEsol": -1.1}, "slopes_of_the_barrier": {"meV_per_%_of_biaxial_strain": {"(0 0 1)": {"r²SCAN": -22, "HSE06": -20, "PBEsol": -15}, "(0 1 0)": {"r²SCAN": -40, "HSE06": -40, "PBEsol": -32}, "(1 0 0)": {"r²SCAN": 68, "HSE06": 71, "PBEsol": 62}}, "meV_per_%_of_strain_under_uniaxial_stress": {"[1 1 0]": {"r²SCAN": -20, "HSE06": -16, "PBEsol": -11}, "[1 -1 0]": {"r²SCAN": -1, "HSE06": -3, "PBEsol": -3}, "[1 0 -1]": {"r²SCAN": -28, "HSE06": -27, "PBEsol": -25}, "[0 1 1]": {"r²SCAN": 66, "HSE06": 67, "PBEsol": 65}, "[0 1 -1]": {"r²SCAN": 1, "HSE06": 3, "PBEsol": -5}, "[1 0 1]": {"r²SCAN": -11, "HSE06": -12, "PBEsol": -6}}}, "classical_rates_with_an_assumed_prefactor_of_1e13_per_s": {"at_400_°C": {"log10_of_hops_per_s": {"r²SCAN": -2.2, "HSE06": -2.4, "PBEsol": 0.0}, "factor_at_1_GPa_of_pressure": {"r²SCAN": 1.0, "HSE06": 1.1, "PBEsol": 1.1}, "range_of_the_methods_in_decades": 2.4}}}, "agreement_of_the_methods": "Each of the defect's volumes and slopes has 3 methods. Of the 12 that aren't close to zero, they agree on every sign, and their range is a median 27% of the largest size.", "series_in_r²SCAN": {"hydrostatic_pressure": {"volume_change_%": [-1.5, 0.0, 1.5], "pressure_GPa": [1.13, 0.0, -1.05], "lowest_form": {"mean_distance_from_Sc_to_its_4_nearest_As_Å": [2.598, 2.608, 2.618], "mean_distance_from_an_empty_site_of_Ga_to_its_neighbours_Å": [2.149, 2.183, 2.217]}, "saddle": {"mean_distance_from_Sc_to_its_4_nearest_As_Å": [2.583, 2.591, 2.599], "mean_distance_from_an_empty_site_of_Ga_to_its_neighbours_less_any_that_has_left_its_site_Å": [2.354, 2.38, 2.407]}, "barrier_eV": [2.029, 2.034, 2.035]}, "biaxial_strain_on_(0 0 1)_unless_another_is_named": {"strain_%": [-2.0, -1.0, 0.0, 1.0, 2.0], "stress_GPa": [-2.68, -1.29, 0.0, 1.2, 2.31], "volume_change_per_unit_strain": 1.15, "lowest_form": {"plane": ["(0 0 1)", "(0 0 1)", null, "(0 1 0)", "(0 1 0)"], "mean_distance_from_Sc_to_its_4_nearest_As_Å": [2.592, 2.6, 2.608, 2.615, 2.624], "mean_distance_from_an_empty_site_of_Ga_to_its_neighbours_Å": [2.146, 2.164, 2.183, 2.212, 2.243]}, "saddle": {"plane": ["(1 0 0)", "(1 0 0)", null, "(0 1 0)", "(0 1 0)"], "mean_distance_from_Sc_to_its_4_nearest_As_Å": [2.583, 2.586, 2.591, 2.597, 2.603], "mean_distance_from_an_empty_site_of_Ga_to_its_neighbours_less_any_that_has_left_its_site_Å": [2.338, 2.358, 2.38, 2.401, 2.42]}, "barrier_eV": [1.906, 1.975, 2.034, 1.99, 1.929]}, "uniaxial_stress_along_[1 1 0]_unless_another_is_named": {"strain_%": [-1.0, 0.0, 1.0], "stress_GPa": [-1.26, 0.0, 1.19], "volume_change_per_unit_strain": 0.56, "lowest_form": {"direction": ["[1 -1 0]", null, "[0 1 -1]"], "mean_distance_from_Sc_to_its_4_nearest_As_Å": [2.604, 2.608, 2.612], "mean_distance_from_an_empty_site_of_Ga_to_its_neighbours_Å": [2.177, 2.183, 2.195]}, "saddle": {"direction": ["[0 1 1]", null, "[1 0 -1]"], "mean_distance_from_Sc_to_its_4_nearest_As_Å": [2.59, 2.591, 2.594], "mean_distance_from_an_empty_site_of_Ga_to_its_neighbours_less_any_that_has_left_its_site_Å": [2.366, 2.38, 2.394]}, "barrier_eV": [1.98, 2.034, 2.006]}}, "run_times": ["r²SCAN relaxation and search for lower states of the perfect supercell, in the DFT code (256 atoms): 281 s on 32 vCPUs (AMD EPYC).", "r²SCAN relaxation and search for lower states, in the DFT code (255 atoms): 695 s on 32 vCPUs (AMD EPYC 9755).", "r²SCAN relaxations and searches for lower states under strain of the perfect supercell, in the DFT code, 8 runs (256 atoms): 473 to 864 s each on 32 vCPUs (AMD EPYC).", "r²SCAN relaxations and searches for lower states under strain, in the DFT code (255 atoms): 4,964 s on 32 vCPUs (AMD EPYC 9755).", "r²SCAN saddle search and search for lower states, in the DFT code (255 atoms): 2,568 s on 32 vCPUs (AMD EPYC 9755).", "r²SCAN saddle searches and searches for lower states under strain, in the DFT code (255 atoms): 6,076 s on 32 vCPUs (AMD EPYC 9755).", "HSE06 relaxation and search for lower states of the perfect supercell, in the DFT code (256 atoms): 90 s on one H200.", "HSE06 relaxation and search for lower states, in the DFT code (255 atoms): 92 s on one H100.", "HSE06 saddle search and search for lower states, in the DFT code (255 atoms): 97 s on one H100.", "PBEsol relaxation and search for lower states of the perfect supercell, in the DFT code (256 atoms): 171 s on 32 vCPUs (AMD EPYC).", "PBEsol relaxation and search for lower states, in the DFT code (255 atoms): 327 s on 32 vCPUs (Intel Xeon 6975P-C).", "PBEsol saddle search and search for lower states, in the DFT code (255 atoms): 444 s on 32 vCPUs (AMD EPYC 9755)."]}